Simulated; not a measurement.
{"series": "HfO2 with 4 Gd on cation sites and 2 anion vacancies, in a cell of 32 formula units, as a (111) film", "what_changes": "the strain", "about": "These values are gathered from the members' own records, and the series may have further members that aren't given here. A pair of members is compared in the methods that have both. The methods disagree on it if two put it in opposite orders, each by more than any stated margin, and it's otherwise too close to tell if one is within that margin. Signs are counted likewise. A percentage is null where the mean size is within the margin. Agreement between methods doesn't show that they're right.", "quantities": [{"quantity": "the monoclinic (P2₁/c) phase's energy over that of the polar phase in the film's named orientation, in meV per formula unit"}, {"quantity": "the tetragonal (P4₂/nmc) phase's energy over that of the polar phase in the film's named orientation, in meV per formula unit"}, {"quantity": "the best-oriented polar phase's energy over that of the polar phase in the film's named orientation, in meV per formula unit"}, {"quantity": "the polar phase's gap, in eV", "methods_and_checks": ["DFT, from structures that the learned potential PET-MAD proposed. Each semilocal functional has its own relaxations, and any other method is a single point on those of r²SCAN+rVV10. A film is a bulk cell, strained from its own composition's stress-free polar phase. The gap counts a defect's level. The nearest checks against measurements follow. The HSE06 gap, against a film of Hf0.5Zr0.5O2: 6% too high on 1 value (mark 10%). This met our marks."], "agreement": {"margin": 0.03, "all methods": {"on_each_pair's_order": {"agree": 0, "disagree": 1, "too_close_to_tell": 2}}, "r²SCAN against r²SCAN+rVV10": {"on_each_pair's_order": {"agree": 0, "disagree": 0, "too_close_to_tell": 3}, "mean_difference": 0.103, "mean_absolute_difference_as_percent_of_the_mean_size": 2.4}, "PBEsol against r²SCAN+rVV10": {"on_each_pair's_order": {"agree": 0, "disagree": 0, "too_close_to_tell": 3}, "mean_difference": -0.427, "mean_absolute_difference_as_percent_of_the_mean_size": 10.1}, "LDA against r²SCAN+rVV10": {"on_each_pair's_order": {"agree": 0, "disagree": 0, "too_close_to_tell": 3}, "mean_difference": -0.447, "mean_absolute_difference_as_percent_of_the_mean_size": 10.5}, "HSE06 against r²SCAN+rVV10": {"on_each_pair's_order": {"agree": 0, "disagree": 0, "too_close_to_tell": 3}, "mean_difference": 1.15, "mean_absolute_difference_as_percent_of_the_mean_size": 27.2}}}, {"quantity": "the barrier to uniform reversal across the cation planes, in meV per formula unit"}, {"quantity": "the barrier on the lowest free path found, in meV per formula unit"}, {"quantity": "the polarisation that reverses across the cation planes, in μC/cm²", "methods_and_checks": ["DFT, from structures that the learned potential PET-MAD proposed. Each semilocal functional has its own relaxations, and any other method is a single point on those of r²SCAN+rVV10. A film is a bulk cell, strained from its own composition's stress-free polar phase. The nearest checks against measurements follow, for r²SCAN+rVV10. The polarisation by the tetragonal route, against spontaneous ones inferred from Y-doped HfO2 films: 12% off on 3 values (mark 20%). This met our marks. That polarisation, against √3 times the remanent one of (111) HfO2 films with Ce, Y or Zr: 2.1 times as large on 5 values (mark 20%); the changes are 46% off; 2 of 2 go the right way. This missed our marks. A remanent value counts only the part of a film that is polar and switches."], "agreement": {"margin": 0.3, "all methods": {"on_each_pair's_order": {"agree": 2, "disagree": 0, "too_close_to_tell": 1}}, "r²SCAN against r²SCAN+rVV10": {"on_each_pair's_order": {"agree": 3, "disagree": 0}, "mean_difference": 1.4, "mean_absolute_difference_as_percent_of_the_mean_size": 2.0}, "PBEsol against r²SCAN+rVV10": {"on_each_pair's_order": {"agree": 2, "disagree": 0, "too_close_to_tell": 1}, "mean_difference": 0.167, "mean_absolute_difference_as_percent_of_the_mean_size": 0.3}, "LDA against r²SCAN+rVV10": {"on_each_pair's_order": {"agree": 2, "disagree": 0, "too_close_to_tell": 1}, "mean_difference": 1.07, "mean_absolute_difference_as_percent_of_the_mean_size": 1.5}}}]}